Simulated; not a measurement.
{"formula": "TiV3N4", "space_group": "Pm-3m", "property": "surface energy and work function", "of": {"face": "(1 0 0)", "terminations": ["V2N2, with TiVN2 at 2.09 Å beneath it as cut", "TiVN2, with V2N2 at 2.09 Å beneath it as cut"]}, "method": {"name": "r²SCAN on a slab", "program": "dft", "known_error": "In our r²SCAN tests on four faces of Fe and Ni, work functions were 0.25 to 1.0 eV too low, and Fe's mean surface energy matched measurement; other magnets' are untested."}, "notes": ["The slab was started in the crystal's magnetic order, and no other was tried at the face.", "The surface stress is rough: in our test on one face of a metal, it went from 0.8 to 1.9 N/m with the mesh and the thickness.", "The moments are sizes, for each element's outermost atoms, however deep those lie. Each is within a sphere whose radius is about 0.4 of its atom's shortest bond, so a change in that bond at the face changes the value by that alone.", "The cut breaks 22.9 Ti–V (2.95 to 2.96 Å), 22.9 V–V (2.95 to 2.96 Å), 17.2 V–N (2.09 Å) and 5.7 Ti–N (2.09 Å) bonds per nm², for the two new faces together.", "The slab's two sides differ, so its energy and stress are their means, and any pair of numbers is in the order of the terminations.", "The slab is bare and stoichiometric. A learned potential (PET-OMat) chose its cut and starting positions, from which r²SCAN relaxed it, with its middle held. A reconstruction may have been missed, and no other thickness was tried.", "The remaining notes are on the crystal's structure and ground state.", "r²SCAN can give a metal moments that are too large, or that the real one lacks, and can choose the wrong order."], "caution": "Some of these results are doubtful; see the notes after them.", "structure": {"cell": {"a": 4.18}, "sites": [["Ti", "1a", 0, 0, 0], ["V", "3c", 0, 0.5, 0.5], ["N", "1b", 0.5, 0.5, 0.5], ["N", "3d", 0.5, 0, 0]], "relaxed_in": "r²SCAN", "starting_structure": "an ordered model of a disordered alloy, made by putting other elements into a structure from the Materials Project or the Crystallography Open Database and relaxing it with the learned potential PET-OMat", "slab": {"atoms": 48, "thickness_A": 12.5, "surface_cell": {"a": 5.9, "b": 5.93, "gamma": 90.0}}}, "values": {"mean_surface_energy_J_per_m2": 1.43, "work_function_eV": [3.27, 3.07], "mean_tensile_surface_stress_averaged_over_directions_N_per_m": 4.3, "outer_atoms_move_out_from_slab_middle_A": [{"V": -0.11, "N": 0.05}, {"Ti": -0.12, "V": -0.19, "N": 0.04}], "moment_within_spheres_of_topmost_atoms_μB": [{"V": 1.18}, {"V": 1.11}], "their_moment_within_spheres_in_the_crystal_μB": [{"V": 1.34}, {"V": 1.34}]}, "ground_state": {"method": "r²SCAN", "program": "dft", "energy_above_hull_meV_per_atom": 70, "magnetic_order": "antiferromagnetic"}, "notes_on_the_results": {"notes": ["Relaxed in a learned potential, the crystal itself gains a little by distorting, which may have lowered this surface energy by up to 0.06 J/m².", "The remaining notes are on the crystal's structure and ground state.", "In its magnetic order, a distortion strains the crystal by up to 0.5%, which is averaged out in the structure that is given."]}, "run_times": {"this_property": ["The learned potential PET-OMat, first guess at the structure, which DFT may not use (16 atoms): 11 s on 4 vCPUs (AMD EPYC).", "The learned potential PET-OMat, screening and relaxations of candidate slabs, 4 runs: from 41 s (at most 96 atoms, 1 face) to 94 s (at most 157 atoms, 2 faces) on 16 vCPUs (AMD EPYC), summing to 4.8 min.", "r²SCAN relaxation in a fixed cell, 3 runs (spin-polarised, cell with vacuum): from 3.0 min (48 atoms, 49 k-points, 7 steps) to 10 min (96 atoms, 20 k-points, 7 steps) on 16 vCPUs (AMD EPYC), summing to 17 min.", "r²SCAN single point, 5 runs (spin-polarised): from 54 s (16 atoms, 1,470 k-points) to 4.0 min (64 atoms, 70 k-points, cell with vacuum) on 16 vCPUs (AMD EPYC), summing to 10 min.", "r²SCAN single point (96 atoms, 42 k-points, spin-polarised, cell with vacuum): 6.0 min on 32 vCPUs (AMD EPYC).", "r²SCAN relaxation in a fixed cell, with its SCF unconverged, 2 runs (96 atoms, 20 k-points, spin-polarised, cell with vacuum): 89 min to 2.3 h each on 16 vCPUs (AMD EPYC).", "r²SCAN relaxation in a fixed cell, out of memory (96 atoms, 20 k-points, spin-polarised, cell with vacuum): 4 s on 32 vCPUs (AMD EPYC).", "Together these used 72 vCPU-hours.", "These runs were for 4 cuts of its faces together."]}}